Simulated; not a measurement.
{"formula": "Nb5Rh4Zn", "space_group": "P4/mmm", "property": "orbital make-up of the electronic states", "method": {"name": "r²SCAN, with Löwdin's projections of the states", "program": "our DFT code", "known_error": "In our tests on 61 crystals, our DFT code and VASP agreed within 0.05 eV on a centre and 1 point on a share nine times in ten, but another choice of orbitals often changes a share by 10 to 60% of itself, and typically moves a centre by 0.1 eV, or by 0.3 for an early metal's d and 0.7 for a metal's p."}, "notes": ["Our DFT code projects the states on free atoms' orbitals, made orthogonal by Löwdin's method, and our own script averages over energy, so counts and shares are approximate.", "A shell's centre is the mean energy of the middle 80% of its filled states, over all its element's atoms, and its marks are the means around their 10% and 90% points. Its count includes its share of the bonds, so a formally empty shell has one too.", "In our tests against measurement (in arXiv:1505.05245 and arXiv:2007.11150), r²SCAN put the d states of Zn and Cd 1.6 to 3.2 eV too high.", "Energies are from the Fermi level, and states are counted down to −12 eV, or −17 for Nb 4d and Zn 3d. A shell may have gaps between its marks, so its centre is a mean and needn't be a level. Weight in a distant band can pull a mark far out, and the centre too.", "Densities of states are of both spins, and are converged to about 5%, except beside narrow peaks and in dips. Those at the Fermi level are averaged over about 0.1 eV, so beside a steep edge they take in its tail.", "The rest of the states lies in shells that aren't named, such as most elements' outer s, or in no orbital, as between the atoms. Most metals' empty p shells aren't projected on, so their neighbours' counts and shares take in part of that weight."], "values": {"filled_shells": {"Nb 4d": {"electrons_per_atom": 4.2, "centre_eV": -2.34, "lower_mark_eV": -4.8, "upper_mark_eV": -0.4}, "Rh 4d": {"electrons_per_atom": 8.2, "centre_eV": -2.99, "lower_mark_eV": -4.6, "upper_mark_eV": -1.1}, "Zn 3d": {"electrons_per_atom": 9.9, "centre_eV": -7.16, "lower_mark_eV": -7.4, "upper_mark_eV": -6.8}}, "states_at_the_fermi_level_per_eV_per_atom": 0.75, "mean_states_per_eV_per_atom_in_ranges_from_the_fermi_level": {"−1.5 to 0 eV": 1.03, "−0.3 to 0 eV": 0.81, "0 to 0.3 eV": 0.76, "0 to 1.5 eV": 0.65}, "shares_at_the_fermi_level_percent": {"Nb 4d": 66, "Rh 4d": 22, "the rest": 12}, "states_at_the_fermi_level_per_eV_per_atom_of_its_element": {"Nb 4d": 0.98, "Rh 4d": 0.4, "Zn 3d": 0.021}}, "structure": {"cell": {"a": 2.849, "c": 19.316}, "sites": [["Nb", "1a", 0, 0, 0], ["Nb", "2g", 0, 0, 0.1997], ["Nb", "2g", 0, 0, 0.3977], ["Rh", "2h", 0.5, 0.5, 0.0992], ["Rh", "2h", 0.5, 0.5, 0.2987], ["Zn", "1d", 0.5, 0.5, 0.5]], "relaxed_in": "r²SCAN", "starting_structure": "a calculated one from the Alexandria database"}, "ground_state": {"method": "r²SCAN", "program": "our DFT code", "energy_above_hull_meV_per_atom": 84, "magnetic_order": "none"}, "notes_on_the_results": {"notes": ["Within 1.5 eV of the Fermi level the density of states, per eV and atom and averaged over about 0.1 eV, is highest (1.28) at −0.80 eV. Within 1.5 eV of the Fermi level it is lowest (0.52) at +0.85 eV."]}, "run_times": {"this_property": ["Our DFT code, r²SCAN single point with density of states (10 atoms, 432 k-points, 2,116-point k-mesh for the density of states): 42 s on 16 vCPUs (Intel Xeon)."]}}